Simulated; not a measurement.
{"material": "amorphous SiO₂/largely crystalline HfO₂ with an oxide layer of 75% Tc and 25% Ba", "family": "dipole layers between amorphous silica and largely crystalline hafnia", "design": {"dopant": "Tc", "codopant": "Ba", "share": 25}, "added_cations_1e14_per_cm2": {"Ba": 1.81, "Tc": 5.44}, "method": "Learned potentials made this structure. NEP89 quenched the two films, and PET-MAD relaxed them, and then, with every mass set to 25 u, melted the middle of the stack at 5000 K, held it at 3200 K for 4.5 ps, cooled it to 1400 K in 9 ps and then to 100 K, and relaxed it. r²SCAN at 500 eV (PAW, Γ point, dipole correction) then relaxed it for up to 12 steps, towards 0.12 eV/Å. Atoms tagged 0 stayed where the potentials put them, and those tagged 2 moved as one body. The undoped stacks' and crystalline oxides' values were calculated beforehand in the DFT code, with the same PAW files. A threshold shift is the vacuum step of a blank, which is the same stack with a layer of HfO₂, less this stack's. In trials with Tc alone, no chain of bonds joined the silica to the hafnia in 8 of 11 cells. The shift of such a cell is that of two separate faces with the oxide between them, and not of a bonded gate stack.", "check_against_measurements": "This method missed its check: for six elements, differences between mean shifts were 0.32 V off, where 0.25 was allowed and predicting no change gives 0.44. That supports a large change's direction, and not its size. The other quantities are unchecked. No measured shift was compared for Ba. No measured shift was compared for Tc.", "limits": "There is no silicon channel, gate metal or fixed charge, and the layer was put at the interface by hand. The potentials have no explicit long-range electrostatics. PET-MAD's energies favour large dipoles more than r²SCAN's do, so it probably exaggerates differences between layers. The slab's free faces can set its gap. The melt's height is fixed by an assumed volume for each oxide, which the added thickness mostly repeats.", "note": "This is one small glass. Its step scatters from glass to glass by 0.6 to 1.2 V, depending on the layer, so only the mean of many is a prediction. A state's shares are as the DFT code divides it among the atoms, and another division would give other shares.", "zero_of_the_shifts": "The blank only adds HfO₂ to HfO₂, which should shift nothing, yet its vacuum step lies 0.26 ± 0.05 V from that of the stack with no layer, for an unknown cause. So the zero of these shifts is unsure by about that much, and those from the blank were mostly more negative than the measured ones.", "r2SCAN": {"vacuum_step_hafnia_less_silica_eV": -1.156, "slab_gap_eV": 1.102, "highest_filled_state_shares": {"O": 0.95, "Si": 0.04, "Hf": 0.0, "Tc": 0.0, "Ba": 0.01}, "lowest_empty_state_shares": {"O": 0.5, "Si": 0.0, "Hf": 0.02, "Tc": 0.48, "Ba": 0.0}, "threshold_shift_V": 0.188, "largest_force_left_eV_per_angstrom": 0.128, "dopants": {"Ba": {"effective_coordination_number": 5.66, "oxygen_bond_angstrom": 2.716, "share_of_its_oxygens_on_Si": 0.23, "share_of_its_oxygens_on_Hf": 0.08}, "Tc": {"effective_coordination_number": 3.94, "oxygen_bond_angstrom": 1.723, "share_of_its_oxygens_on_Si": 0.0, "share_of_its_oxygens_on_Hf": 0.42}}, "Si_O_Si_bridges": 47, "oxygens_on_one_Si": 2, "O_O_bonds": 0}, "structure_from_the_learned_potentials": {"cell_angstrom": [10.5, 10.5, 32.0], "elements": "O O O Si O O Si O O Si Si Si O O Si Si O Si O Si O Si Si Si O O Si O Si O O O Si Si O O Si O O Si O O Si O O O O O O O O O O Si O Si Si O O Si O O O O O O O O Si O O O O Hf Hf O O O O O O O O Hf Hf O O Hf O O O Hf O O O O Hf Hf O O O O Hf O Hf O O O Hf O Hf Hf O O O O O Hf Hf Hf O O O Hf Hf O O Hf O Hf O O O Hf O Hf O O O O Hf O Hf O O O O Tc O Ba O O Tc Tc O O Tc O O O O O O Tc O Tc O O O O Ba O O O O", "tags": "0110111100111100010000100000110111010111101111010000110011100111100010102121122122212112121111111122221112222122121112211221221112222211211222111111111111111111111111111111111", "positions_angstrom": [[9.99, 1.163, 5.488], [6.04, 1.914, 10.354], [4.557, 8.101, 13.662], [6.334, 0.602, 7.277], [10.366, 8.327, 9.425], [9.501, 6.593, 11.815], [8.95, 3.297, 11.391], [0.66, 9.774, 11.461], [8.33, 4.993, 7.98], [7.31, 4.896, 9.244], [10.492, 1.498, 9.33], [4.362, 8.636, 9.986], [7.276, 0.37, 11.616], [10.019, 2.52, 10.493], [10.016, 8.405, 7.868], [2.273, 7.023, 7.098], [2.165, 5.665, 6.199], [8.008, 7.135, 11.328], [5.89, 4.426, 8.564], [10.462, 2.546, 6.277], [2.137, 4.033, 8.269], [7.879, 7.685, 6.054], [3.093, 4.88, 12.187], [8.198, 4.75, 6.363], [9.816, 9.944, 7.367], [5.176, 10.099, 6.725], [4.969, 8.501, 6.947], [7.59, 0.715, 6.259], [6.555, 1.818, 11.922], [7.424, 6.356, 10.0], [8.616, 7.689, 7.492], [3.038, 3.346, 12.677], [0.214, 5.506, 11.708], [9.843, 9.396, 10.531], [2.608, 6.528, 8.622], [7.893, 3.912, 10.351], [9.007, 10.452, 6.042], [1.633, 5.631, 12.523], [3.197, 4.843, 10.564], [6.48, 0.314, 10.16], [2.96, 0.782, 11.872], [3.49, 7.952, 6.503], [5.087, 7.121, 12.545], [8.461, 8.7, 11.067], [9.481, 0.266, 9.729], [3.269, 1.35, 14.434], [8.546, 9.016, 5.29], [9.894, 4.219, 12.304], [6.987, 0.029, 8.642], [0.841, 7.789, 7.147], [8.214, 6.169, 5.52], [1.482, 3.083, 5.916], [4.543, 7.433, 11.021], [3.598, 1.853, 12.987], [6.249, 7.796, 6.209], [5.566, 3.624, 7.165], [2.136, 5.185, 9.414], [6.776, 7.018, 12.401], [1.501, 0.993, 9.651], [2.477, 4.132, 6.684], [10.492, 2.224, 7.859], [7.841, 2.695, 12.487], [5.262, 9.861, 10.492], [2.858, 9.272, 10.049], [4.422, 5.6, 12.778], [5.664, 2.043, 7.477], [4.088, 3.887, 6.536], [4.992, 8.235, 8.536], [2.041, 10.465, 10.806], [6.736, 4.058, 6.116], [0.668, 5.347, 10.136], [9.41, 3.754, 5.933], [3.561, 0.412, 24.696], [1.241, 9.349, 20.684], [2.149, 5.668, 25.181], [2.341, 2.131, 23.118], [4.957, 5.9, 22.791], [8.769, 2.17, 26.66], [8.771, 9.166, 26.661], [7.66, 5.576, 23.068], [1.034, 0.419, 24.895], [6.285, 3.92, 24.896], [0.712, 9.169, 26.707], [6.586, 7.319, 22.535], [10.065, 0.418, 26.288], [1.183, 6.396, 16.923], [1.073, 0.351, 16.891], [2.15, 9.168, 25.181], [9.753, 4.183, 18.365], [8.77, 5.67, 26.663], [9.934, 2.051, 22.699], [3.878, 4.19, 22.581], [6.701, 7.447, 17.812], [7.507, 9.119, 23.01], [0.065, 2.018, 19.843], [10.37, 4.336, 21.706], [3.375, 7.406, 22.484], [1.044, 2.369, 21.538], [8.813, 7.413, 24.703], [3.52, 9.166, 26.654], [8.813, 0.414, 24.704], [0.711, 2.169, 26.708], [6.228, 2.042, 21.235], [4.819, 2.434, 22.697], [8.837, 2.58, 19.324], [6.286, 0.421, 24.895], [3.56, 3.916, 24.697], [1.032, 3.918, 24.893], [4.813, 7.418, 26.282], [3.206, 6.354, 20.641], [7.401, 9.169, 25.188], [2.148, 2.169, 25.18], [1.268, 7.594, 21.667], [5.959, 2.169, 26.709], [7.033, 6.446, 20.622], [6.376, 1.365, 16.275], [2.181, 0.629, 21.046], [4.812, 0.417, 26.281], [10.065, 3.918, 26.287], [3.641, 0.591, 22.524], [8.041, 1.084, 20.73], [1.034, 7.418, 24.894], [6.286, 7.42, 24.897], [8.683, 3.845, 22.618], [4.813, 3.918, 26.282], [5.96, 5.668, 26.71], [2.261, 8.51, 19.126], [2.777, 6.69, 18.643], [7.797, 3.703, 20.742], [7.4, 2.17, 25.187], [3.518, 2.166, 26.651], [3.52, 5.67, 26.652], [0.713, 5.667, 26.707], [10.065, 7.418, 26.286], [1.007, 5.871, 19.262], [1.289, 5.634, 21.175], [3.562, 7.414, 24.696], [5.122, 0.452, 21.208], [5.034, 8.31, 21.941], [8.81, 3.917, 24.704], [7.4, 5.669, 25.189], [5.959, 9.171, 26.708], [8.721, 0.332, 22.508], [7.372, 10.036, 18.174], [4.051, 7.366, 16.888], [2.338, 5.61, 23.084], [9.268, 6.966, 18.171], [5.764, 7.512, 16.42], [7.421, 2.177, 23.006], [7.065, 3.792, 15.055], [9.058, 1.461, 17.554], [7.03, 4.526, 18.361], [6.224, 5.176, 19.718], [6.144, 0.637, 17.816], [2.664, 9.298, 22.944], [9.411, 9.371, 16.4], [3.198, 3.467, 16.554], [6.031, 9.061, 15.776], [10.316, 9.691, 19.033], [4.697, 10.268, 17.91], [9.319, 5.334, 16.034], [4.557, 3.871, 15.554], [6.334, 6.248, 15.404], [10.148, 5.724, 17.486], [1.714, 3.543, 15.753], [10.05, 10.462, 17.499], [2.418, 3.843, 21.148], [5.276, 3.993, 20.692], [6.352, 1.965, 19.004], [3.146, 4.67, 17.823], [3.221, 9.593, 15.237], [4.947, 6.036, 18.995], [3.442, 1.972, 17.314], [10.162, 9.867, 21.746], [5.296, 1.992, 12.9]]}, "structure_after_r2SCAN": {"cell_angstrom": [10.5, 10.5, 32.0], "elements": "O O O Si O O Si O O Si Si Si O O Si Si O Si O Si O Si Si Si O O Si O Si O O O Si Si O O Si O O Si O O Si O O O O O O O O O O Si O Si Si O O Si O O O O O O O O Si O O O O Hf Hf O O O O O O O O Hf Hf O O Hf O O O Hf O O O O Hf Hf O O O O Hf O Hf O O O Hf O Hf Hf O O O O O Hf Hf Hf O O O Hf Hf O O Hf O Hf O O O Hf O Hf O O O O Hf O Hf O O O O Tc O Ba O O Tc Tc O O Tc O O O O O O Tc O Tc O O O O Ba O O O O", "tags": "0110111100111100010000100000110111010111101111010000110011100111100010102121122122212112121111111122221112222122121112211221221112222211211222111111111111111111111111111111111", "positions_angstrom": [[9.99, 1.163, 5.488], [6.124, 1.968, 10.333], [4.797, 7.907, 13.791], [6.334, 0.602, 7.277], [10.358, 8.329, 9.422], [9.532, 6.552, 11.785], [8.958, 3.278, 11.379], [0.618, 9.758, 11.471], [8.33, 4.993, 7.98], [7.31, 4.896, 9.244], [10.494, 1.481, 9.321], [4.335, 8.661, 9.976], [7.172, 0.273, 11.593], [10.025, 2.524, 10.466], [10.016, 8.405, 7.868], [2.273, 7.023, 7.098], [2.165, 5.665, 6.199], [8.05, 7.099, 11.293], [5.89, 4.426, 8.564], [10.462, 2.546, 6.277], [2.137, 4.033, 8.269], [7.879, 7.685, 6.054], [3.112, 4.831, 12.153], [8.198, 4.75, 6.363], [9.816, 9.944, 7.367], [5.176, 10.099, 6.725], [4.969, 8.501, 6.947], [7.59, 0.715, 6.259], [6.565, 1.768, 11.908], [7.442, 6.372, 9.951], [8.616, 7.689, 7.492], [3.051, 3.292, 12.628], [0.236, 5.463, 11.704], [9.822, 9.389, 10.527], [2.608, 6.528, 8.622], [7.902, 3.952, 10.386], [9.007, 10.452, 6.042], [1.657, 5.577, 12.509], [3.216, 4.825, 10.533], [6.418, 0.347, 10.119], [2.911, 0.713, 11.91], [3.49, 7.952, 6.503], [5.185, 7.033, 12.541], [8.47, 8.672, 11.075], [9.464, 0.266, 9.733], [3.328, 1.351, 14.452], [8.546, 9.016, 5.29], [9.91, 4.177, 12.316], [6.987, 0.029, 8.642], [0.841, 7.789, 7.147], [8.214, 6.169, 5.52], [1.482, 3.083, 5.916], [4.629, 7.542, 11.076], [3.6, 1.802, 12.964], [6.249, 7.796, 6.209], [5.566, 3.624, 7.165], [2.139, 5.18, 9.406], [6.842, 6.93, 12.36], [1.493, 0.95, 9.657], [2.477, 4.132, 6.684], [10.492, 2.224, 7.859], [7.883, 2.597, 12.464], [5.08, 10.034, 10.342], [2.784, 9.177, 10.082], [4.443, 5.555, 12.702], [5.664, 2.043, 7.477], [4.088, 3.887, 6.536], [4.992, 8.235, 8.536], [2.006, 10.412, 10.82], [6.736, 4.058, 6.116], [0.676, 5.309, 10.132], [9.41, 3.754, 5.933], [4.307, -0.258, 24.493], [2.013, 8.685, 20.61], [2.895, 4.998, 24.978], [3.095, 1.488, 22.919], [5.692, 5.215, 22.582], [9.515, 1.5, 26.458], [9.517, 8.496, 26.459], [8.398, 4.908, 22.866], [1.78, -0.251, 24.693], [7.031, 3.25, 24.693], [1.458, 8.5, 26.505], [7.337, 6.655, 22.349], [10.811, -0.252, 26.085], [1.789, 5.969, 16.82], [1.606, -0.392, 16.738], [2.896, 8.498, 24.979], [10.404, 3.538, 18.12], [9.516, 5.0, 26.46], [10.665, 1.401, 22.505], [4.592, 3.511, 22.394], [7.33, 6.642, 17.304], [8.252, 8.456, 22.81], [0.806, 1.366, 19.632], [11.086, 3.669, 21.496], [4.122, 6.716, 22.266], [1.776, 1.694, 21.34], [9.559, 6.743, 24.501], [4.266, 8.496, 26.451], [9.559, -0.256, 24.502], [1.457, 1.499, 26.506], [6.966, 1.393, 21.033], [5.563, 1.776, 22.485], [9.583, 1.939, 19.141], [7.032, -0.249, 24.693], [4.306, 3.246, 24.495], [1.778, 3.248, 24.69], [5.559, 6.748, 26.08], [3.915, 5.707, 20.416], [8.147, 8.5, 24.986], [2.894, 1.5, 24.978], [1.98, 6.89, 21.502], [6.705, 1.499, 26.506], [7.787, 5.782, 20.421], [7.006, 0.769, 16.133], [2.949, 0.004, 20.846], [5.558, -0.252, 26.079], [10.811, 3.248, 26.084], [4.393, -0.057, 22.308], [8.773, 0.43, 20.543], [1.78, 6.748, 24.692], [7.032, 6.75, 24.695], [9.412, 3.179, 22.417], [5.559, 3.248, 26.079], [6.706, 4.998, 26.507], [2.91, 7.898, 18.971], [3.431, 6.102, 18.424], [8.499, 3.058, 20.541], [8.146, 1.5, 24.985], [4.264, 1.497, 26.449], [4.266, 5.0, 26.45], [1.459, 4.997, 26.505], [10.811, 6.748, 26.084], [1.72, 5.139, 19.054], [2.011, 4.947, 20.971], [4.308, 6.744, 24.494], [5.88, -0.211, 21.004], [5.782, 7.625, 21.738], [9.556, 3.247, 24.502], [8.146, 4.999, 24.987], [6.705, 8.501, 26.506], [9.442, -0.322, 22.317], [7.929, 9.303, 18.048], [4.636, 6.906, 16.727], [3.074, 4.927, 22.881], [9.932, 6.299, 18.223], [6.276, 6.996, 16.042], [8.15, 1.511, 22.808], [7.676, 3.414, 15.197], [9.631, 0.711, 17.454], [7.684, 3.896, 18.143], [6.916, 4.56, 19.517], [6.82, 0.018, 17.672], [3.385, 8.636, 22.65], [9.937, 8.585, 16.36], [3.663, 2.96, 16.263], [6.633, 8.607, 15.616], [10.935, 8.982, 18.943], [5.278, 9.848, 17.835], [9.915, 4.908, 15.934], [5.058, 3.325, 15.288], [6.636, 5.793, 14.865], [10.814, 5.163, 17.374], [2.113, 3.354, 15.701], [10.615, 9.697, 17.406], [3.146, 3.177, 20.947], [5.968, 3.366, 20.457], [7.089, 1.352, 18.829], [3.873, 4.144, 17.549], [3.909, 9.593, 15.4], [5.684, 5.489, 18.834], [3.788, 1.471, 17.079], [10.928, 9.254, 21.601], [5.275, 1.868, 12.832]]}, "run_times": ["melt and quench of 2 cells with the learned potential PET-MAD, 64 runs (175 atoms): 2,248 to 10,662 s each on 4 vCPUs (AMD EPYC, Intel Xeon).", "r²SCAN relaxation, 127 runs (175 atoms): 218 to 2,602 s each on 16 vCPUs (AMD EPYC, Intel Xeon).", "HSE06 single point, 2 runs (175 atoms): 895 to 1,028 s each on 16 vCPUs (AMD EPYC)."]}